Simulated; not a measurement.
{"formula": "Ba4ZrN4", "space_group": "P-1", "property": "dielectric response", "method": {"name": "r²SCAN perturbation theory, at 0 K", "program": "dft", "known_error": "In our tests against measurements, in r²SCAN, electronic permittivities over 5, in transition metals' compounds, were typically 16% too high (12 crystals), and static ones from 20 to 40 were 16% off (20, mostly measured at room temperature)."}, "notes": ["In our tests on crystals that have gaps under 1.5 eV and no Pb or Bi, the electronic permittivity was up to 40% off.", "The indices and the reflectance, at normal incidence, hold well below the gap and above the vibrations, and the polarisability is by Clausius and Mossotti's relation. A single permittivity is a mean over directions, and the single index and the reflectance follow from the mean electronic permittivity. The principal indices are listed lowest first, and the birefringence is their spread.", "Tensors have x along a and y in the plane of a and b, and a Born tensor is that of the atom at its site's listed position, with a row for each direction of the field. An element's sites are numbered in the structure's order.", "The listed frequencies are harmonic, at Γ and transverse, with each degenerate set given once. Stability away from Γ wasn't calculated.", "The remaining notes are on the crystal's structure and ground state.", "The gap in r²SCAN is typically 20 to 30% too narrow, by our tests."], "caution": "Some of these results are doubtful; see the notes after them.", "structure": {"cell": {"a": 6.857, "b": 6.87, "c": 9.99, "alpha": 71.71, "beta": 78.7, "gamma": 65.79}, "sites": [["Ba", "2i", 0.2152, 0.4766, 0.118], ["Ba", "2i", 0.2367, 0.9204, 0.3378], ["Ba", "2i", 0.2453, 0.2618, 0.5351], ["Ba", "2i", 0.2824, 0.008, 0.9368], ["Zr", "2i", 0.2801, 0.6578, 0.7419], ["N", "2i", 0.0366, 0.8265, 0.8725], ["N", "2i", 0.1114, 0.6786, 0.5785], ["N", "2i", 0.4486, 0.3462, 0.8746], ["N", "2i", 0.487, 0.832, 0.6858]], "relaxed_in": "r²SCAN", "starting_structure": "a calculated one from the Materials Project"}, "values": {"static_permittivity": 27.0, "electronic_permittivity": 6.79, "ionic_permittivity": 20.2, "refractive_index": 2.61, "principal_refractive_indices": [2.508, 2.619, 2.685], "birefringence": 0.177, "reflectance_below_the_gap": 0.198, "electronic_polarisability_Å3_per_formula_unit": 31.9, "static_permittivity_tensor": [[24.5, -1.4, -3.0], [-1.4, 29.1, 6.8], [-3.0, 6.8, 27.5]], "electronic_permittivity_tensor": [[6.83, -0.35, -0.16], [-0.35, 6.52, 0.07], [-0.16, 0.07, 7.02]], "born_charges_e": [{"site": "Ba1", "mean": 2.73, "tensor": [[2.83, 0.01, 0.11], [-0.08, 2.25, -0.28], [0.1, -0.35, 3.1]]}, {"site": "Ba2", "mean": 2.55, "tensor": [[2.42, -0.36, 0.03], [-0.12, 2.43, -0.12], [-0.15, -0.22, 2.79]]}, {"site": "Ba3", "mean": 2.57, "tensor": [[2.6, -0.25, -0.03], [-0.39, 2.75, 0.04], [0.08, 0.28, 2.37]]}, {"site": "Ba4", "mean": 2.66, "tensor": [[2.61, 0.04, -0.17], [0.09, 2.78, 0.45], [-0.16, 0.49, 2.6]]}, {"site": "Zr", "mean": 2.73, "tensor": [[3.02, 0.01, 0.2], [-0.3, 2.48, -0.09], [0.32, -0.37, 2.68]]}, {"site": "N1", "mean": -3.31, "tensor": [[-3.22, 0.7, 0.34], [0.74, -3.28, -1.0], [0.29, -0.71, -3.42]]}, {"site": "N2", "mean": -3.34, "tensor": [[-3.59, -0.07, -0.9], [-0.12, -2.83, -0.06], [-0.88, -0.22, -3.61]]}, {"site": "N3", "mean": -3.34, "tensor": [[-2.72, 0.39, -0.25], [0.42, -3.92, 0.93], [-0.32, 0.75, -3.36]]}, {"site": "N4", "mean": -3.26, "tensor": [[-3.96, -0.47, 0.67], [-0.23, -2.66, 0.14], [0.71, 0.34, -3.16]]}], "infrared_active_frequencies_cm-1": [52, 58, 61, 69, 86, 94, 98, 106, 122, 130, 151, 162, 164, 191, 236, 267, 280, 298, 347, 384, 466, 480, 487, 650], "permittivity_that_each_adds": [0.44, 3.54, 0.87, 0.07, 0.13, 1.24, 0.89, 0.14, 0.23, 3.52, 1.29, 2.91, 1.24, 0.07, 0.07, 0.4, 0.29, 0.26, 0.24, 0.16, 0.92, 0.69, 0.62, 0.01], "other_optical_frequencies_cm-1": [44, 49, 56, 69, 76, 78, 93, 97, 101, 112, 122, 125, 139, 153, 166, 181, 225, 246, 260, 284, 309, 330, 349, 457, 472, 554, 649], "highest_polar_longitudinal_frequency_cm-1": 652}, "ground_state": {"method": "r²SCAN", "program": "dft", "energy_above_hull_meV_per_atom": 20, "magnetic_order": "none"}, "notes_on_the_results": {"notes": ["The k-mesh may be coarse for the vibrations. It wasn't refined further, since a small error in their forces would change the static permittivity by under 4%.", "The least direct gap is only 1.30 eV in r²SCAN, whose gaps are usually too narrow, so the electronic permittivity and the figures that grow with it may be too large. In our tests r²SCAN's ε∞ was 7% above measurement in GaAs, but 29% in Cu₂O, whose band edge has d states.", "Of the 20.2 that the ions add to the mean permittivity, 3.54 comes from the vibration at 58 cm⁻¹ (kinetic energy 85% Ba and 10% N), 3.52 from that at 130 cm⁻¹ (45% Ba, 31% N and 24% Zr) and 2.91 from that at 162 cm⁻¹ (38% Zr, 37% N and 25% Ba). The lowest vibration that adds 0.1 or more is at 52 cm⁻¹ (95% Ba), and adds 0.44. The polar vibrations' mean frequency, weighted by what each adds and taken over inverse squares, is 96 cm⁻¹.", "The lowest optical vibration's kinetic energy is 86% Ba, and the highest one's 99% N.", "The structure's symmetry forbids piezoelectricity."]}, "run_times": {"this_property": ["r²SCAN DFPT Γ-point phonons, permittivity and Born charges with their ground state (18 atoms, 60 k-points, further k-points of its own for the field's response): 1.9 min on 16 vCPUs (AMD EPYC)."]}}